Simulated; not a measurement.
{"material": "ZrO2 with Si on 12.5% of the cation sites, with the dopants in quasi-random arrangement 2, stress-free", "wanted": "its permittivity, stiffness and piezoelectric constants", "series": ["ZrO2 with 4 Si on cation sites, in a cell of 32 formula units, stress-free: the dopants' arrangement changes", "ZrO2 with n Si on cation sites, in a cell of 32 formula units, with the dopants in quasi-random arrangement 2, stress-free: the number n changes", "ZrO2 with 4 X on cation sites, in a cell of 32 formula units, with the dopants in quasi-random arrangement 2, stress-free: the element X changes"], "method": "Plane-wave PAW DFT in our DFT code, at 0 K, in a neutral periodic cell of 32 formula units, Zr28Si4O64, with a smooth cutoff centred at 570 eV (510 in HSE06). Structures were searched with the learned potential PET-MAD, and relaxed on the forces of r²SCAN+rVV10. The cations are in one fixed quasi-random arrangement. The search for the tetragonal phase leans against forms in which Hf and Zr lose their eighth bond, so such a form can lie lower. The cell's edges are relaxed and its angles held, but for the monoclinic one. Values in r²SCAN, PBEsol, LDA and HSE06 are each relaxed again in that functional, on its own lattice. Gaps are between the last filled and the first empty level on four k-points that include Γ, after a search for lower electronic states. Optical permittivities and Born charges are by perturbation theory, on k-points that our DFT code refines. The ions' harmonic response, the stiffness and the Berry phases are by finite differences on the k-point (¼, ¼, ¼), and in HSE06 on those four points.", "definitions": "Permittivities are relative and at fixed strain, stiffnesses are at fixed field, and piezoelectric constants are the proper ones. All are those of one domain, with no part from moving walls, hopping defects or a change of phase. Axes 1, 2 and 3 are x, y and z, which lie along or near each cell's a, b and c. In the polar phase a is the long axis, and c points along the polarisation as counted from the fluorite structure. The tetragonal phase has a cell like the fluorite's, and its fourfold axis is that of its largest shift, which is usually a. d33f is along c, with the plane across it clamped. A mean is a third of the trace. The effective polar frequency is that at which one vibration with all the Born charges' strength would give the ions' part of the permittivity. The shifts are means along axis 3, for a field or a strain along it, and linearity is tested only there. Coordinations are Hoppe's effective ones.", "known_errors": ["Mean errors of r²SCAN+rVV10 against measurements at room temperature, with marks that were set beforehand: monoclinic and polar fluorites' static permittivity, 17% on 4 values (mark 25%); bulk yttria-stabilised zirconia's static permittivity, 21% on 4 values (mark 20%) and 44% on 1 change with doping, which misses; doped tetragonal and cubic films' static permittivity, 41% on 6 values (mark 25%), which misses; yttria-stabilised zirconia's optical permittivity, 9% on 1 value (mark 10%).", "For HfO2 and its alloys alone, the sizes were off by these amounts: static permittivity −31 to +145% (8 values).", "For ZrO2 and its alloys alone, the sizes were off by these amounts: static permittivity −11 to +27% (6 values); optical permittivity +9% (1 value).", "Laboratories differ by up to about half on these permittivities. Stiffnesses, piezoelectric constants, strained films and uncompensated vacancies weren't checked against measurements.", "Against denser k-meshes, in one or two doped cells, the semilocal permittivities, stiffnesses and e33 moved by 0.2% at most, and the shears' e by under 2%, but the one k-point splits tetragonal HfO2's two equal principal values by up to 6%.", "In 16 polar cells VASP, along our DFT code's patterns of shifts, differed on average by 2.9% in the ions' part of ε33, 3.7% in e33 and 0.6% in C33.", "In 3 doped hafnias, the standard deviation between two or three quasi-random arrangements was 0 to 2% in the monoclinic phase's mean static permittivity, 1 to 5% in the polar one's, 18 to 39% in the tetragonal one's and 7 to 43% in e33.", "In 5 doped zirconias, the standard deviation between two or three quasi-random arrangements was 0 to 1% in the monoclinic phase's mean static permittivity, 1 to 10% in the polar one's, 2 to 7% in the tetragonal one's and 3 to 32% in e33."], "doubts": ["Some of these results are doubtful; see the notes after them."], "phases": {"polar orthorhombic (Pca2₁)": {"mean_static_permittivity": {"r²SCAN+rVV10": 25.2, "r²SCAN": 26.1, "PBEsol": 26.7, "LDA": 25.5, "HSE06": 25.6}, "static_permittivity_11_22_33": {"r²SCAN+rVV10": [19.1, 27.4, 29.1], "r²SCAN": [19.5, 28.5, 30.2], "PBEsol": [20.2, 29.4, 30.5], "LDA": [19.3, 27.6, 29.6], "HSE06": [19.3, 27.6, 29.9]}, "mean_optical_permittivity": {"r²SCAN+rVV10": 4.8, "r²SCAN": 4.78, "PBEsol": 5.24, "LDA": 5.24, "HSE06": 4.46}, "e33_C_per_m2": {"r²SCAN+rVV10": -1.3, "r²SCAN": -1.32, "PBEsol": -1.4, "LDA": -1.57, "HSE06": -1.52}, "e31_C_per_m2": {"r²SCAN+rVV10": -1.38, "r²SCAN": -1.73, "PBEsol": -1.45, "LDA": -1.17, "HSE06": -2.21}, "e32_C_per_m2": {"r²SCAN+rVV10": -1.6, "r²SCAN": -1.66, "PBEsol": -1.71, "LDA": -1.79, "HSE06": -1.76}, "e15_C_per_m2": {"r²SCAN+rVV10": -0.28, "r²SCAN": -0.36, "PBEsol": -0.32, "LDA": -0.27, "HSE06": -0.45}, "e24_C_per_m2": {"r²SCAN+rVV10": 0.73, "r²SCAN": 0.67, "PBEsol": 0.73, "LDA": 0.85, "HSE06": 0.5}, "d33_pm_per_V": {"r²SCAN+rVV10": -1.9, "r²SCAN": -1.7, "PBEsol": -2.4, "LDA": -3.2, "HSE06": -2.4}, "d31_pm_per_V": {"r²SCAN+rVV10": -3.1, "r²SCAN": -5.2, "PBEsol": -3.4, "LDA": -1.7, "HSE06": -8.3}, "d32_pm_per_V": {"r²SCAN+rVV10": -3.0, "r²SCAN": -2.8, "PBEsol": -3.4, "LDA": -3.5, "HSE06": -2.1}, "d15_pm_per_V": {"r²SCAN+rVV10": -6.7, "r²SCAN": -9.2, "PBEsol": -9.1, "LDA": -7.1, "HSE06": -13.7}, "d24_pm_per_V": {"r²SCAN+rVV10": 9.1, "r²SCAN": 8.5, "PBEsol": 9.5, "LDA": 10.9, "HSE06": 5.9}, "d33f_pm_per_V": {"r²SCAN+rVV10": -3.88, "r²SCAN": -4.03, "PBEsol": -4.54, "LDA": -4.94, "HSE06": -4.76}, "C11_C22_C33_GPa": {"r²SCAN+rVV10": [277, 328, 357], "r²SCAN": [253, 319, 348], "PBEsol": [264, 308, 339], "LDA": [290, 329, 359], "HSE06": [229, 321, 347]}, "C23_C13_C12_GPa": {"r²SCAN+rVV10": [137, 94, 109], "r²SCAN": [132, 83, 101], "PBEsol": [126, 90, 103], "LDA": [134, 103, 113], "HSE06": [128, 68, 93]}, "C44_C55_C66_GPa": {"r²SCAN+rVV10": [77, 47, 75], "r²SCAN": [76, 42, 70], "PBEsol": [71, 40, 70], "LDA": [75, 45, 78], "HSE06": [78, 37, 69]}, "Hill_bulk_and_shear_moduli_GPa": {"r²SCAN+rVV10": [181, 77], "r²SCAN": [170, 73], "PBEsol": [170, 70], "LDA": [185, 75], "HSE06": [159, 71]}, "gap_eV": {"r²SCAN+rVV10": 4.32, "r²SCAN": 4.35, "PBEsol": 3.81, "LDA": 3.8, "HSE06": 5.53}, "lattice_constants_A": {"r²SCAN+rVV10": [5.292, 5.031, 5.064], "r²SCAN": [5.316, 5.044, 5.076], "PBEsol": [5.278, 5.023, 5.053], "LDA": [5.219, 4.985, 5.015], "HSE06": [5.307, 5.029, 5.064]}, "what_explains_them_in_r²SCAN+rVV10": {"volume_per_cation_site_A3": 33.71, "density_g_per_cm3": 5.682, "by_element": {"Si": {"coordination": 4.4, "bond_A": 1.7, "bader_charge_e": 3.31, "mean_born_charge_e": 3.98, "shift_against_O_pm_per_MV_per_cm": 0.24, "shift_against_O_pm_per_percent_of_strain": -0.35}, "Zr": {"coordination": 6.3, "bond_A": 2.127, "bader_charge_e": 2.69, "mean_born_charge_e": 5.32, "shift_against_O_pm_per_MV_per_cm": 1.12, "shift_against_O_pm_per_percent_of_strain": -0.99}, "O": {"coordination": 2.7, "bond_A": 2.024, "bader_charge_e": -1.38, "mean_born_charge_e": -2.58}}, "largest_shear_stress_that_the_held_shape_leaves_GPa": 1.2, "anions'_mean_polar_shift_A": 0.173, "effective_polar_frequency_per_cm": 301, "ions'_part_of_the_permittivity_33": {"linear": 24.2, "between fields of ±1 MV/cm": 24.4}, "with_the_ions_clamped": {"e33_C_per_m2": 0.44, "C33_GPa": 445}, "ions'_part_of_e33_C_per_m2": {"linear": -1.74, "between strains of ±0.5%": -1.75}}}, "tetragonal (P4₂/nmc)": {"mean_static_permittivity": {"r²SCAN+rVV10": 32.9, "r²SCAN": 37.1, "PBEsol": 34.7, "LDA": 30.0, "HSE06": 34.5}, "static_permittivity's_principal_values": {"r²SCAN+rVV10": [19.4, 36.5, 42.7], "r²SCAN": [19.6, 37.2, 54.6], "PBEsol": [21.0, 39.0, 44.0], "LDA": [20.4, 33.9, 35.8], "HSE06": [19.6, 34.9, 49.0]}, "mean_optical_permittivity": {"r²SCAN+rVV10": 4.86, "r²SCAN": 4.83, "PBEsol": 5.3, "LDA": 5.29, "HSE06": 4.51}, "Hill_bulk_and_shear_moduli_GPa": {"r²SCAN+rVV10": [186, 60]}, "gap_eV": {"r²SCAN+rVV10": 4.29, "r²SCAN": 4.3, "PBEsol": 3.8, "LDA": 3.82, "HSE06": 5.51}, "lattice_constants_A": {"r²SCAN+rVV10": [5.198, 5.038, 5.069], "r²SCAN": [5.225, 5.049, 5.078], "PBEsol": [5.18, 5.028, 5.059], "LDA": [5.114, 4.991, 5.026], "HSE06": [5.211, 5.034, 5.062]}, "share_of_Hf_and_Zr_with_eight_bonds_of_those_that_vacancies_allow": {"r²SCAN+rVV10": 0.75, "r²SCAN": 0.68, "PBEsol": 0.75, "LDA": 0.86, "HSE06": 0.64}, "what_explains_them_in_r²SCAN+rVV10": {"volume_per_cation_site_A3": 33.18, "density_g_per_cm3": 5.772, "by_element": {"Si": {"coordination": 4.2, "bond_A": 1.688, "bader_charge_e": 3.31, "mean_born_charge_e": 3.86, "shift_against_O_pm_per_MV_per_cm": 0.56}, "Zr": {"coordination": 6.4, "bond_A": 2.137, "bader_charge_e": 2.7, "mean_born_charge_e": 5.36, "shift_against_O_pm_per_MV_per_cm": 1.57}, "O": {"coordination": 2.7, "bond_A": 2.022, "bader_charge_e": -1.39, "mean_born_charge_e": -2.59}}, "largest_shear_stress_that_the_held_shape_leaves_GPa": 0.7, "anions'_mean_tetragonal_shift_along_a_b_c_A": [0.32, 0.06, 0.11], "effective_polar_frequency_per_cm": 257, "ions'_part_of_the_permittivity_33": {"linear": 35.5, "between fields of ±1 MV/cm": 35.7}}}, "monoclinic (P2₁/c)": {"mean_static_permittivity": {"r²SCAN+rVV10": 18.8, "r²SCAN": 19.0, "PBEsol": 19.5, "LDA": 19.6, "HSE06": 18.3}, "static_permittivity's_principal_values": {"r²SCAN+rVV10": [15.7, 19.1, 21.7], "r²SCAN": [15.8, 19.3, 22.0], "PBEsol": [16.4, 19.7, 22.3], "LDA": [16.5, 19.4, 23.0], "HSE06": [15.4, 18.6, 21.0]}, "mean_optical_permittivity": {"r²SCAN+rVV10": 4.7, "r²SCAN": 4.67, "PBEsol": 5.11, "LDA": 5.11, "HSE06": 4.36}, "Hill_bulk_and_shear_moduli_GPa": {"r²SCAN+rVV10": [181, 80]}, "gap_eV": {"r²SCAN+rVV10": 3.9, "r²SCAN": 3.88, "PBEsol": 3.42, "LDA": 3.45, "HSE06": 5.04}, "lattice_constants_A": {"r²SCAN+rVV10": [5.335, 5.103, 5.102], "r²SCAN": [5.351, 5.118, 5.117], "PBEsol": [5.317, 5.093, 5.111], "LDA": [5.263, 5.05, 5.072], "HSE06": [5.334, 5.109, 5.108]}, "what_explains_them_in_r²SCAN+rVV10": {"angles_deg": [90.0, 90.0, 98.8], "volume_per_cation_site_A3": 34.31, "density_g_per_cm3": 5.582, "by_element": {"Si": {"coordination": 4.8, "bond_A": 1.753, "bader_charge_e": 3.3, "mean_born_charge_e": 4.21, "shift_against_O_pm_per_MV_per_cm": 0.31}, "Zr": {"coordination": 6.3, "bond_A": 2.121, "bader_charge_e": 2.68, "mean_born_charge_e": 5.23, "shift_against_O_pm_per_MV_per_cm": 0.6}, "O": {"coordination": 2.8, "bond_A": 2.033, "bader_charge_e": -1.38, "mean_born_charge_e": -2.55}}, "largest_shear_stress_that_the_held_shape_leaves_GPa": 0.9, "effective_polar_frequency_per_cm": 357, "ions'_part_of_the_permittivity_33": {"linear": 14.5, "between fields of ±1 MV/cm": 14.5}}}}, "changes": {"from": "ZrO2 with Si on 12.5% of the cation sites, stress-free", "the tetragonal phase's mean static permittivity": {"r²SCAN+rVV10": 4.9, "r²SCAN": 8.6, "PBEsol": 4.7, "LDA": 2.7, "HSE06": 7.1, "methods_agree_on_the_sign": "yes", "note": "In at least one method the other case's tetragonal cell is far from its pure phase."}, "the monoclinic phase's mean static permittivity": {"r²SCAN+rVV10": -2.9, "r²SCAN": -2.8, "PBEsol": -1.6, "LDA": -0.1, "HSE06": -2.9, "methods_agree_on_the_sign": "too close to tell", "note": "In at least one method the other case's monoclinic cell is far from its pure phase."}}, "r²SCAN+rVV10_structure_of_the_polar_phase": {"cell_A": [[10.584, 0.0, 0.0], [0.0, 10.062, 0.0], [0.0, 0.0, 10.128]], "fractional_positions": {"Si": "0.9853 0.9905 0.9783; 0.0331 0.7353 0.7150; 0.7697 0.0472 0.2409; 0.8041 0.5651 0.7702", "Zr": "0.9752 0.9670 0.5088; 0.0176 0.7599 0.2513; 0.9866 0.4996 0.9936; 0.9853 0.4721 0.4894; 0.0123 0.2452 0.7333; 0.9971 0.2309 0.2281; 0.7614 0.9946 0.7626; 0.7512 0.7839 0.0285; 0.7323 0.7468 0.5116; 0.7685 0.4913 0.2508; 0.7294 0.2805 0.9898; 0.7292 0.2526 0.5092; 0.4839 0.0069 0.9990; 0.4853 0.9840 0.5106; 0.5172 0.7539 0.7639; 0.5171 0.7512 0.2652; 0.4831 0.5019 0.0103; 0.4873 0.4849 0.5054; 0.5097 0.2638 0.7503; 0.5089 0.2539 0.2518; 0.2587 0.9872 0.7572; 0.2706 0.9864 0.2552; 0.2292 0.7509 0.9921; 0.2380 0.7497 0.5017; 0.2552 0.4867 0.7441; 0.2563 0.4843 0.2496; 0.2296 0.2497 0.9928; 0.2315 0.2406 0.4890", "O": "0.8581 0.8994 0.9051; 0.9049 0.8360 0.6600; 0.8755 0.8236 0.3979; 0.9405 0.8890 0.1124; 0.9381 0.6418 0.8194; 0.8127 0.5775 0.6094; 0.9305 0.5823 0.3297; 0.8330 0.6179 0.0919; 0.8311 0.4271 0.8561; 0.8904 0.3348 0.6061; 0.8548 0.3404 0.3604; 0.8878 0.3693 0.1047; 0.9290 0.1133 0.8600; 0.8240 0.0804 0.5902; 0.9054 0.0662 0.3277; 0.8160 0.1397 0.1178; 0.6144 0.8901 0.8994; 0.6434 0.8813 0.6459; 0.6020 0.8655 0.4051; 0.6994 0.9143 0.1766; 0.6931 0.6557 0.8343; 0.5625 0.6487 0.5914; 0.6769 0.6366 0.3472; 0.5796 0.6714 0.0838; 0.5859 0.3830 0.8889; 0.6259 0.3811 0.6240; 0.6093 0.3756 0.3767; 0.6365 0.4032 0.1268; 0.6787 0.1590 0.8333; 0.5736 0.1411 0.5892; 0.6717 0.1315 0.3340; 0.5728 0.1631 0.0789; 0.3605 0.8609 0.8865; 0.3879 0.8506 0.6375; 0.3612 0.8498 0.3824; 0.4271 0.8837 0.1436; 0.4169 0.5992 0.8353; 0.3162 0.5852 0.5764; 0.4269 0.5870 0.3276; 0.3200 0.5998 0.0844; 0.3460 0.3634 0.8760; 0.3790 0.3511 0.6255; 0.3550 0.3551 0.3746; 0.3862 0.3596 0.1261; 0.4217 0.0961 0.8267; 0.3104 0.0781 0.5773; 0.4221 0.0993 0.3442; 0.3173 0.0984 0.0817; 0.1057 0.9136 0.9011; 0.1303 0.8622 0.6456; 0.1159 0.8894 0.3869; 0.1778 0.8517 0.1504; 0.1628 0.6710 0.8082; 0.0605 0.6397 0.5833; 0.1734 0.6430 0.3393; 0.0767 0.6432 0.0817; 0.0949 0.3954 0.8590; 0.1366 0.3783 0.6129; 0.1033 0.3744 0.3629; 0.1308 0.3751 0.1145; 0.1793 0.1603 0.8158; 0.0709 0.1332 0.5749; 0.1639 0.1451 0.3159; 0.0589 0.1174 0.0661"}}, "notes_on_the_results": {"doubts": ["In every method the polar cell lies 26 to 32% of the way from the pure phase to the tetragonal phase, so its piezoelectric constants can be far from an undistorted one's.", "In r²SCAN+rVV10, r²SCAN, PBEsol and HSE06 the tetragonal cell has distorted with the cell's own period, and only 64 to 75% of the Hf and Zr that could have eight bonds keep them. That can halve its permittivity.", "In r²SCAN+rVV10 and r²SCAN the monoclinic cell lies 25 to 26% of the way from the pure phase to the polar phase, so its permittivity can be far from an undistorted one's."]}, "run_times": ["one phase's search with PET-MAD, and its r²SCAN+rVV10 relaxations in our DFT code, 3 runs (96 atoms): 239 to 428 s each on 4 vCPUs (AMD EPYC).", "one phase's search with PET-MAD, and its r²SCAN+rVV10 relaxations in our DFT code, 3 runs (96 atoms): 470 to 979 s each on 8 vCPUs (AMD EPYC, Intel Xeon).", "r²SCAN+rVV10 relaxations and responses to fields and strains, for 3 phases, in our DFT code (96 atoms): 1,853 s on 16 vCPUs (AMD EPYC).", "the phases relaxed again in r²SCAN, in our DFT code, with steps from PET-MAD (96 atoms): 371 s on 8 vCPUs (Intel Xeon).", "r²SCAN relaxations and responses to fields and strains, for 3 phases, in our DFT code (96 atoms): 2,470 s on 16 vCPUs (AMD EPYC 9755).", "the phases relaxed again in PBEsol, in our DFT code, with steps from PET-MAD (96 atoms): 273 s on 8 vCPUs (Intel Xeon).", "PBEsol relaxations and responses to fields and strains, for 3 phases, in our DFT code (96 atoms): 1,569 s on 16 vCPUs (AMD EPYC 9755).", "the phases relaxed again in LDA, in our DFT code, with steps from PET-MAD (96 atoms): 331 s on 8 vCPUs (Intel Xeon).", "LDA relaxations and responses to fields and strains, for 3 phases, in our DFT code (96 atoms): 1,829 s on 16 vCPUs (AMD EPYC 9755).", "HSE06 relaxations and responses to fields and strains, for 3 phases, in our DFT code (96 atoms): 12,589 s on 16 vCPUs (AMD EPYC)."]}